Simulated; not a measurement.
{"material": "amorphous B₀.₆P₀.₄O₁.₉ on monolayer WSe₂", "family": "amorphous insulators on monolayer channels", "design": {"channel": "WSe2", "host": "B", "guest": "P", "share": 0.4, "nitrogen": 0}, "what": "one periodic stack of amorphous B₀.₆P₀.₄O₁.₉ and monolayer WSe₂, with two interfaces", "formula": "W12B30H8O99P20Se24", "method": "A stack is periodic, with one perfect trigonal prismatic sheet of 12 formula units between the two faces of a film of the insulator. The film was melted and quenched alone by the learned potential PET-MAD, with every mass set to 25 u, and four hydrogens on each face, which extra anions balance (two H₂O in an oxide). Restraints kept it within 21 Å, the anions apart, and each hydrogen on an anion near its face. That potential, with D3's dispersion, laid the sheet on the film and set the stack's height. Then r²SCAN+rVV10 relaxed its atoms for up to about eight steps at Γ, and r²SCAN at one other k-point lined up the sheet and the film's middle by the potentials at their atoms. The insulator's edges are medians over 6 cells of the glass alone, which PET-MAD quenched and r²SCAN relaxed. They are from PBE0 with 1/ε∞ of exact exchange, in one snapshot of PET-MAD's zero-point and 300 K vibrations. The sheet is cut from the 2H crystal, as r²SCAN+rVV10 relaxes that. Its edges are the free sheet's in HSE06, each moved as spin–orbit coupling moves r²SCAN's. The code is our DFT code, but for the crystal, the spin–orbit shifts and the glass's ε∞, which are VASP's.", "check_against_measurements": {"summary": "This method failed its check, against 20 barriers for holes by photoemission on MoS₂ and WS₂ of one or more layers. A change of insulator was 1.31 eV off (root mean square), where 0.5 was allowed and predicting no change gives 1.28. The values were 1.0 eV off, and the worst, one each of TiO₂ and ZnO, 2.5 eV. Three changes of channel on silica were 0.95 eV off, against 0.57. Six conduction edges by internal photoemission were from 0.4 eV too low to 1.4 eV too high. These figures are from before hydrogen was tethered to the anions in the melt. The channel's gap, which the barrier for electrons subtracts, is unchecked, as are the density, the permittivity and the bonds.", "properties": {}}, "caveats": ["The barriers rest on the dipoles of the film's faces, which the potential and the assumed amount of hydrogen set, and the standard errors leave that out. The potential feels no long-range field, and nothing keeps a film unpolarised. So a stack's barriers are for the film's middle, between faces whose own can differ by 2 eV. An insulator that is grown on a sheet may meet it quite differently, and its screening of the sheet's gap isn't included.", "A stack has a gap if r²SCAN gives it over 0.3 eV at its one k-point. The others are averaged in, and the mean is unsound if they are the majority.", "By our own rule, a cell is partly crystallised if its cations' strongest Bragg peak is over half a perfect crystal's. Glassy ones have 0.15 to 0.4 of it, and some lie between.", "The hybrid's gaps of these glasses can miss those of real films by about 2 eV either way. Silica's is 9.9 eV against a measured 8.9 (Afanas'ev and Stesmans, 2000).", "The quick quench leaves defects in some films, such as molecules of water, or silicon with under four anions."], "this_stack": {"electron_barrier_ev": 4.403, "hole_barrier_ev": 3.718, "r2scan_gap_at_one_k_point_ev": 0.055}, "mean_of_all_stacks": {"electron_barrier_ev": 2.695, "hole_barrier_ev": 5.42, "percent_with_a_gap": 75.0}, "partly_crystallised": false, "strongest_bragg_peak_of_the_cations": 0.164, "closest_pair_across_without_hydrogen": {"atoms": "Se–O", "angstrom": 2.93}, "hydrogens_on_no_anion": 0, "oxygens_with_two_or_more_hydrogens": 1, "quench_ps": 14.7, "structure_from_learned_potential": {"lattice_angstrom": [[11.424, 0.0, 0.0], [-5.712, 9.894, 0.0], [0.0, 0.0, 29.017]], "sites_fractional": [["W", 0.1613, 0.654, 0.05], ["Se", 0.8291, 0.3217, 0.9922], ["Se", 0.8289, 0.323, 0.1071], ["W", 0.3292, 0.9882, 0.0496], ["Se", 0.9964, 0.6553, 0.9919], ["Se", 0.9947, 0.6561, 0.1068], ["W", 0.1624, 0.1558, 0.0487], ["Se", 0.8296, 0.824, 0.9915], ["Se", 0.8284, 0.8216, 0.1063], ["W", 0.3289, 0.4896, 0.0482], ["Se", 0.9957, 0.1564, 0.992], ["Se", 0.997, 0.1557, 0.107], ["W", 0.4959, 0.8215, 0.0496], ["Se", 0.1602, 0.4884, 0.9924], ["Se", 0.1636, 0.4883, 0.1069], ["W", 0.4961, 0.322, 0.0481], ["Se", 0.1634, 0.9888, 0.9917], ["Se", 0.1621, 0.989, 0.1061], ["W", 0.6625, 0.6563, 0.0485], ["Se", 0.3287, 0.3222, 0.9909], ["Se", 0.3304, 0.3234, 0.1046], ["W", 0.8297, 0.9898, 0.0496], ["Se", 0.4959, 0.6569, 0.9909], ["Se", 0.4962, 0.6544, 0.1059], ["W", 0.6624, 0.1557, 0.0499], ["Se", 0.3278, 0.8199, 0.9932], ["Se", 0.3293, 0.8215, 0.1069], ["W", 0.829, 0.4889, 0.0492], ["Se", 0.4959, 0.1535, 0.9917], ["Se", 0.4951, 0.1565, 0.1064], ["W", 0.9954, 0.8224, 0.049], ["Se", 0.6631, 0.4894, 0.9912], ["Se", 0.6613, 0.4893, 0.1059], ["W", 0.9956, 0.3222, 0.0498], ["Se", 0.6625, 0.9894, 0.9931], ["Se", 0.6624, 0.9886, 0.1072], ["O", 0.6322, 0.3336, 0.5164], ["O", 0.6677, 0.5235, 0.418], ["B", 0.8691, 0.1253, 0.6826], ["O", 0.2926, 0.2187, 0.3866], ["O", 0.9603, 0.4459, 0.2845], ["B", 0.0102, 0.116, 0.3513], ["O", 0.4925, 0.1535, 0.698], ["O", 0.8304, 0.1951, 0.2841], ["O", 0.5842, 0.0775, 0.853], ["B", 0.9128, 0.824, 0.8014], ["O", 0.6099, 0.659, 0.606], ["B", 0.6443, 0.5643, 0.6137], ["P", 0.3365, 0.6916, 0.8148], ["O", 0.4587, 0.4118, 0.5173], ["P", 0.3252, 0.2637, 0.2313], ["O", 0.1973, 0.5583, 0.8149], ["O", 0.3154, 0.0393, 0.3583], ["P", 0.0907, 0.2354, 0.4869], ["O", 0.6406, 0.4776, 0.5806], ["O", 0.4561, 0.2527, 0.3276], ["O", 0.63, 0.8469, 0.7568], ["O", 0.4785, 0.6382, 0.347], ["O", 0.2243, 0.5621, 0.3387], ["O", 0.9528, 0.1083, 0.5822], ["B", 0.5033, 0.8592, 0.6467], ["O", 0.3436, 0.6164, 0.2063], ["B", 0.0186, 0.1089, 0.7381], ["O", 0.4378, 0.4048, 0.8047], ["B", 0.4966, 0.7723, 0.4182], ["B", 0.1417, 0.0263, 0.786], ["O", 0.6643, 0.9455, 0.8925], ["O", 0.1765, 0.262, 0.4457], ["O", 0.7706, 0.2976, 0.8455], ["O", 0.8968, 0.035, 0.3767], ["O", 0.7878, 0.8863, 0.608], ["O", 0.3252, 0.9507, 0.2015], ["P", 0.5802, 0.5032, 0.7879], ["P", 0.8689, 0.2134, 0.7653], ["B", 0.1389, 0.4869, 0.8565], ["P", 0.4189, 0.0062, 0.6954], ["O", 0.8854, 0.4711, 0.5183], ["P", 0.7608, 0.6136, 0.4525], ["O", 0.7656, 0.2641, 0.5704], ["P", 0.4996, 0.8261, 0.7357], ["O", 0.4274, 0.4492, 0.891], ["O", 0.081, 0.5874, 0.2224], ["O", 0.928, 0.1449, 0.881], ["O", 0.1152, 0.6356, 0.483], ["B", 0.5223, 0.5948, 0.3084], ["O", 0.7981, 0.7682, 0.4492], ["O", 0.0529, 0.9956, 0.2376], ["B", 0.321, 0.0998, 0.8439], ["O", 0.2724, 0.0878, 0.8007], ["O", 0.7866, 0.8995, 0.2326], ["O", 0.7191, 0.8419, 0.5208], ["O", 0.2953, 0.3765, 0.2084], ["O", 0.9713, 0.1015, 0.6943], ["O", 0.1452, 0.4343, 0.2504], ["O", 0.6446, 0.0658, 0.3431], ["O", 0.0454, 0.9191, 0.81], ["B", 0.7003, 0.1703, 0.8318], ["O", 0.6841, 0.4787, 0.8136], ["B", 0.8466, 0.0221, 0.6099], ["O", 0.2904, 0.952, 0.2825], ["O", 0.5564, 0.895, 0.3966], ["P", 0.7188, 0.8392, 0.4707], ["O", 0.3042, 0.1677, 0.194], ["O", 0.5586, 0.8359, 0.6094], ["O", 0.2117, 0.2842, 0.8447], ["O", 0.7283, 0.302, 0.3095], ["B", 0.2228, 0.2915, 0.3925], ["B", 0.8483, 0.0737, 0.413], ["O", 0.3469, 0.7969, 0.2471], ["O", 0.4826, 0.7741, 0.6857], ["O", 0.3085, 0.4359, 0.3902], ["O", 0.3056, 0.81, 0.8248], ["B", 0.6524, 0.7935, 0.6066], ["O", 0.6814, 0.5396, 0.6565], ["O", 0.7417, 0.1213, 0.7942], ["B", 0.8262, 0.5732, 0.8186], ["O", 0.827, 0.1901, 0.7139], ["O", 0.3719, 0.7103, 0.7609], ["O", 0.9238, 0.358, 0.7794], ["O", 0.0148, 0.0539, 0.3104], ["O", 0.301, 0.9932, 0.871], ["P", 0.7137, 0.5879, 0.7069], ["O", 0.4086, 0.9026, 0.3399], ["P", 0.2896, 0.8506, 0.8795], ["B", 0.417, 0.7504, 0.2255], ["O", 0.5723, 0.7516, 0.4503], ["O", 0.9954, 0.2906, 0.4866], ["P", 0.3569, 0.3432, 0.8558], ["O", 0.4721, 0.9576, 0.6504], ["O", 0.695, 0.7133, 0.712], ["O", 0.2149, 0.5086, 0.8947], ["O", 0.9348, 0.4256, 0.4386], ["O", 0.5816, 0.4709, 0.7354], ["O", 0.4644, 0.3404, 0.2535], ["O", 0.3915, 0.2246, 0.8646], ["O", 0.442, 0.6949, 0.8439], ["O", 0.0041, 0.4052, 0.8589], ["B", 0.353, 0.1748, 0.3584], ["O", 0.4386, 0.8936, 0.8992], ["P", 0.6731, 0.1444, 0.297], ["P", 0.655, 0.7587, 0.2328], ["O", 0.9124, 0.5289, 0.8244], ["O", 0.1328, 0.0383, 0.5734], ["B", 0.3392, 0.9664, 0.3266], ["B", 0.8864, 0.2859, 0.4537], ["B", 0.0635, 0.4931, 0.254], ["B", 0.9014, 0.4009, 0.8283], ["P", 0.3306, 0.5692, 0.3689], ["B", 0.0949, 0.0835, 0.2741], ["O", 0.7651, 0.2405, 0.482], ["O", 0.5714, 0.0831, 0.2609], ["B", 0.6991, 0.7668, 0.7589], ["P", 0.068, 0.1071, 0.5534], ["O", 0.9719, 0.1637, 0.7725], ["O", 0.6452, 0.6587, 0.1988], ["O", 0.0123, 0.0753, 0.5003], ["O", 0.16, 0.2659, 0.5369], ["P", 0.5954, 0.4462, 0.5287], ["P", 0.9743, 0.5437, 0.4732], ["O", 0.8056, 0.0832, 0.6423], ["B", 0.5661, 0.972, 0.8801], ["O", 0.8365, 0.5999, 0.727], ["P", 0.2952, 0.4924, 0.2378], ["O", 0.2752, 0.9115, 0.704], ["O", 0.3668, 0.6718, 0.4104], ["O", 0.9056, 0.6285, 0.4535], ["P", 0.7638, 0.3185, 0.5255], ["O", 0.8684, 0.1998, 0.4162], ["O", 0.5532, 0.815, 0.2223], ["B", 0.4948, 0.3655, 0.303], ["O", 0.8337, 0.8533, 0.7744], ["O", 0.2203, 0.2047, 0.2716], ["B", 0.5296, 0.9497, 0.3601], ["B", 0.854, 0.3256, 0.294], ["O", 0.5541, 0.4922, 0.3172], ["O", 0.8653, 0.705, 0.8243], ["O", 0.713, 0.58, 0.5048], ["B", 0.328, 0.9068, 0.2445], ["O", 0.6171, 0.6506, 0.7909], ["O", 0.1068, 0.2407, 0.3635], ["O", 0.6258, 0.7109, 0.2836], ["O", 0.5024, 0.9599, 0.7374], ["O", 0.3869, 0.5215, 0.2773], ["O", 0.1121, 0.0763, 0.7476], ["O", 0.7824, 0.9803, 0.448], ["H", 0.1193, 0.0231, 0.2132], ["H", 0.0187, 0.62, 0.2266], ["H", 0.3249, 0.036, 0.2006], ["H", 0.8751, 0.906, 0.2345], ["H", 0.0081, 0.1525, 0.8665], ["H", 0.7574, 0.0127, 0.884], ["H", 0.3096, 0.5356, 0.8893], ["H", 0.9485, 0.2388, 0.88]]}, "structure_after_r2scan": {"lattice_angstrom": [[11.424, 0.0, 0.0], [-5.712, 9.894, 0.0], [0.0, 0.0, 29.017]], "sites_fractional": [["W", 0.114, 0.5835, 0.044], ["Se", 0.7795, 0.2497, 0.9861], ["Se", 0.7803, 0.2506, 0.1015], ["W", 0.2779, 0.916, 0.0446], ["Se", 0.9463, 0.5826, 0.9862], ["Se", 0.9456, 0.5824, 0.1014], ["W", 0.114, 0.0846, 0.044], ["Se", 0.7795, 0.7506, 0.9861], ["Se", 0.7801, 0.7492, 0.1021], ["W", 0.2776, 0.4169, 0.0433], ["Se", 0.945, 0.0808, 0.9865], ["Se", 0.9468, 0.083, 0.1021], ["W", 0.445, 0.7467, 0.0455], ["Se", 0.1112, 0.4159, 0.9857], ["Se", 0.1119, 0.4154, 0.1015], ["W", 0.447, 0.2489, 0.0437], ["Se", 0.1129, 0.9167, 0.9863], ["Se", 0.1115, 0.9166, 0.1018], ["W", 0.6141, 0.5846, 0.044], ["Se", 0.2803, 0.2506, 0.9857], ["Se", 0.2811, 0.2517, 0.1009], ["W", 0.7784, 0.9157, 0.0448], ["Se", 0.4464, 0.5841, 0.9865], ["Se", 0.4453, 0.5796, 0.102], ["W", 0.6142, 0.0838, 0.0442], ["Se", 0.281, 0.75, 0.987], ["Se", 0.2784, 0.7497, 0.1025], ["W", 0.7773, 0.4161, 0.0438], ["Se", 0.4459, 0.0818, 0.9867], ["Se", 0.4465, 0.0833, 0.1018], ["W", 0.9458, 0.7488, 0.0438], ["Se", 0.6121, 0.4172, 0.9857], ["Se", 0.6122, 0.4167, 0.1017], ["W", 0.9461, 0.248, 0.0438], ["Se", 0.6108, 0.9131, 0.988], ["Se", 0.6127, 0.9168, 0.1026], ["O", 0.6456, 0.3335, 0.5329], ["O", 0.5816, 0.5062, 0.4299], ["B", 0.9207, 0.1596, 0.6818], ["O", 0.2255, 0.1633, 0.3802], ["O", 0.9312, 0.4273, 0.3092], ["B", 0.9523, 0.0783, 0.3664], ["O", 0.5449, 0.2007, 0.6891], ["O", 0.81, 0.179, 0.2947], ["O", 0.6566, 0.1379, 0.85], ["B", 0.9896, 0.893, 0.8015], ["O", 0.6659, 0.7063, 0.6071], ["B", 0.6883, 0.6078, 0.6182], ["P", 0.4138, 0.7603, 0.813], ["O", 0.4449, 0.3712, 0.5379], ["P", 0.2357, 0.2175, 0.2364], ["O", 0.2743, 0.6275, 0.8132], ["O", 0.3074, 0.023, 0.3551], ["P", 0.1024, 0.2706, 0.4793], ["O", 0.65, 0.4908, 0.5929], ["O", 0.4207, 0.2494, 0.3315], ["O", 0.707, 0.9162, 0.7547], ["O", 0.4447, 0.618, 0.3391], ["O", 0.1927, 0.551, 0.3388], ["O", 0.9992, 0.165, 0.5845], ["B", 0.5584, 0.901, 0.6418], ["O", 0.268, 0.576, 0.2019], ["B", 0.0848, 0.1633, 0.7353], ["O", 0.5128, 0.4801, 0.8066], ["B", 0.4497, 0.7245, 0.4229], ["B", 0.2156, 0.0945, 0.7843], ["O", 0.7363, 0.021, 0.8982], ["O", 0.1989, 0.2879, 0.4415], ["O", 0.8437, 0.3589, 0.8424], ["O", 0.8468, 0.9992, 0.3962], ["O", 0.8227, 0.937, 0.5876], ["O", 0.2912, 0.9294, 0.1993], ["P", 0.6555, 0.5747, 0.7895], ["P", 0.9395, 0.2725, 0.7618], ["B", 0.2119, 0.5553, 0.8543], ["P", 0.48, 0.0526, 0.6908], ["O", 0.8894, 0.4973, 0.5162], ["P", 0.6955, 0.5887, 0.4595], ["O", 0.8277, 0.3387, 0.5862], ["P", 0.5766, 0.8891, 0.7321], ["O", 0.5048, 0.5119, 0.8939], ["O", 0.0665, 0.6044, 0.2573], ["O", 0.0033, 0.2119, 0.8826], ["O", 0.0686, 0.6349, 0.4551], ["B", 0.4853, 0.5772, 0.2984], ["O", 0.7378, 0.7469, 0.4603], ["O", 0.9802, 0.9446, 0.2531], ["B", 0.3973, 0.1697, 0.841], ["O", 0.3475, 0.161, 0.7981], ["O", 0.7389, 0.8531, 0.2137], ["O", 0.6509, 0.7955, 0.534], ["O", 0.21, 0.3312, 0.2121], ["O", 0.0255, 0.1393, 0.6927], ["O", 0.0952, 0.4156, 0.2604], ["O", 0.6178, 0.0183, 0.3476], ["O", 0.1221, 0.9899, 0.8103], ["B", 0.7742, 0.2308, 0.8294], ["O", 0.7578, 0.548, 0.8152], ["B", 0.8835, 0.06, 0.6057], ["O", 0.2678, 0.924, 0.2808], ["O", 0.5121, 0.8398, 0.3978], ["P", 0.6564, 0.8105, 0.4834], ["O", 0.2076, 0.1134, 0.2014], ["O", 0.5918, 0.8701, 0.602], ["O", 0.2879, 0.3521, 0.847], ["O", 0.6969, 0.2654, 0.3276], ["B", 0.185, 0.2611, 0.3887], ["B", 0.7976, 0.0456, 0.4298], ["O", 0.3388, 0.7852, 0.2411], ["O", 0.5608, 0.8323, 0.683], ["O", 0.2749, 0.3923, 0.3672], ["O", 0.3857, 0.8808, 0.8218], ["B", 0.6846, 0.8284, 0.5867], ["O", 0.7533, 0.6029, 0.6583], ["O", 0.8167, 0.1802, 0.7926], ["B", 0.9014, 0.6395, 0.8174], ["O", 0.8903, 0.2391, 0.711], ["O", 0.4501, 0.7766, 0.759], ["O", 0.9912, 0.4176, 0.7747], ["O", 0.9498, 0.0119, 0.3259], ["O", 0.3754, 0.061, 0.8672], ["P", 0.7887, 0.6534, 0.708], ["O", 0.3792, 0.8679, 0.3396], ["P", 0.3605, 0.9178, 0.8761], ["B", 0.3714, 0.7115, 0.2151], ["O", 0.5092, 0.7278, 0.4652], ["O", 0.0153, 0.3329, 0.4708], ["P", 0.4334, 0.4107, 0.8574], ["O", 0.5186, 0.9952, 0.6463], ["O", 0.7735, 0.7806, 0.7128], ["O", 0.2835, 0.5807, 0.8942], ["O", 0.8623, 0.3968, 0.4382], ["O", 0.6552, 0.5395, 0.7371], ["O", 0.3787, 0.2929, 0.2555], ["O", 0.4704, 0.2927, 0.8627], ["O", 0.5178, 0.7625, 0.8427], ["O", 0.0782, 0.4676, 0.8541], ["B", 0.3156, 0.1474, 0.3559], ["O", 0.5065, 0.9585, 0.8979], ["P", 0.6509, 0.1178, 0.3065], ["P", 0.6078, 0.7132, 0.2204], ["O", 0.9854, 0.5915, 0.821], ["O", 0.1651, 0.0858, 0.5601], ["B", 0.3196, 0.9403, 0.3245], ["B", 0.864, 0.2812, 0.4597], ["B", 0.0401, 0.4909, 0.2804], ["B", 0.9733, 0.4627, 0.8245], ["P", 0.3005, 0.5378, 0.3618], ["B", 0.0211, 0.0411, 0.287], ["O", 0.7922, 0.2478, 0.5038], ["O", 0.5553, 0.0699, 0.2683], ["B", 0.777, 0.8357, 0.7589], ["P", 0.0955, 0.1575, 0.5481], ["O", 0.0479, 0.2298, 0.7685], ["O", 0.5998, 0.598, 0.1952], ["O", 0.0148, 0.1165, 0.4977], ["O", 0.1772, 0.3129, 0.5279], ["P", 0.5886, 0.4311, 0.545], ["P", 0.928, 0.5362, 0.4628], ["O", 0.8426, 0.0994, 0.6448], ["B", 0.637, 0.0394, 0.8807], ["O", 0.9102, 0.6625, 0.728], ["P", 0.2328, 0.4631, 0.2377], ["O", 0.3378, 0.9636, 0.7044], ["O", 0.3373, 0.6063, 0.4116], ["O", 0.834, 0.5989, 0.4473], ["P", 0.7938, 0.3501, 0.539], ["O", 0.8151, 0.1703, 0.4295], ["O", 0.5002, 0.7528, 0.2015], ["B", 0.4416, 0.3434, 0.3002], ["O", 0.91, 0.9235, 0.7752], ["O", 0.1374, 0.1686, 0.2789], ["B", 0.4961, 0.9036, 0.361], ["B", 0.8271, 0.3028, 0.312], ["O", 0.5208, 0.4765, 0.3045], ["O", 0.944, 0.7725, 0.8233], ["O", 0.6808, 0.5613, 0.5131], ["B", 0.3026, 0.883, 0.2411], ["O", 0.6942, 0.7227, 0.7917], ["O", 0.0454, 0.2067, 0.3762], ["O", 0.5828, 0.6955, 0.2733], ["O", 0.5743, 0.0215, 0.731], ["O", 0.348, 0.5075, 0.2695], ["O", 0.1826, 0.1363, 0.7448], ["O", 0.724, 0.9572, 0.4667], ["H", 0.0441, 0.9742, 0.2276], ["H", 0.0081, 0.6395, 0.265], ["H", 0.2732, 0.0043, 0.2014], ["H", 0.8192, 0.8705, 0.2316], ["H", 0.0809, 0.2136, 0.8683], ["H", 0.8286, 0.0832, 0.8877], ["H", 0.38, 0.6176, 0.8894], ["H", 0.0252, 0.3056, 0.8784]]}, "definitions": "The barrier for holes is the channel's valence edge less the insulator's, and that for electrons is the insulator's conduction edge less the channel's. By our own rule, the glass's valence edge passes over one filled level for every 20 anions, which in oxides usually puts it 0.2 to 0.7 eV under the highest, and with nitrogen can put it further. Its conduction edge passes over up to as many empty levels that are spread over fewer than ten atoms.", "run_times": ["r²SCAN and HSE06 on the channel in our DFT code, 2 runs (3 to 12 atoms): 24 to 45 s each on 16 vCPUs (AMD EPYC, Intel Xeon).", "melt, quench and vibrations of the glass with PET-MAD, 6 runs (116 atoms): 2,556 to 2,947 s each on 4 vCPUs (AMD EPYC).", "r²SCAN relaxation of the glass in our DFT code, 6 runs (116 atoms): 564 to 1,702 s each on 16 vCPUs (AMD EPYC).", "levels of the glass in our DFT code, once with HSE06 and twice with dielectric-dependent PBE0, 6 runs (116 atoms): 204 to 500 s each on 16 vCPUs (AMD EPYC).", "melt and quench of the film with PET-MAD, 16 runs (157 atoms): 1,180 to 2,728 s each on 4 vCPUs (AMD EPYC, Intel Xeon).", "relaxation of the sheet on the film with PET-MAD and D3, 16 runs (193 atoms): 499 to 856 s each on 4 vCPUs (AMD EPYC).", "r²SCAN+rVV10 relaxation of the stack in our DFT code, 16 runs (193 atoms): 77 to 169 s each on 16 vCPUs (AMD EPYC, Intel Xeon)."]}